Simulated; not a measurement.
{"formula": "CuFeO2", "space_group": "P6_3/mmc", "property": "magnetic ground state among collinear orders", "method": {"name": "r²SCAN+U (U = 2.5 eV on Fe)", "program": "dft", "known_error": "On oxides and halides with a U in our tests, it told rightly whether a magnet has a net moment or is an antiferromagnet in 158 of 184, missed measured ordered moments by 0.3 μB on average, and gave an order to 10 of 11 that really have none. Its competing phases and elements may have used one too. Put on one zero, their energies agreed within 0.13 meV per atom in nine of ten, but about one magnetic run in fifty ended in another state."}, "notes": ["The moments are spins alone, and a site's is that within a sphere whose radius is about 0.4 of its atom's shortest bond.", "r²SCAN binds monovalent Cu in oxides too weakly against divalent Cu and the metal, by about 0.1 eV for each Cu atom in our test against measurement. So it makes Cu₂O unstable against CuO and Cu, though the real one is stable.", "In our tests on oxides, the gap in r²SCAN with a U missed measured ones by 0.5 eV on average, and was about as often too wide as too narrow."], "caution": "Some of these results are doubtful; see the notes after them.", "structure": {"cell": {"a": 3.04, "c": 11.422}, "sites": [["Cu", "2c", "1/3", "2/3", 0.25], ["Fe", "2a", 0, 0, 0], ["O", "4f", "1/3", "2/3", 0.0901]], "relaxed_in": "r²SCAN+U (U = 2.5 eV on Fe)", "starting_structure": "a measured one from the Crystallography Open Database"}, "values": {"magnetic_order": "antiferromagnetic", "kind_of_order_is_decided_in_this_method": true, "net_moment_μB_per_formula_unit": 0.0, "site_moments_μB": {"Fe": [3.99, -3.99], "O": [0.26, -0.26, 0.09, -0.09]}, "list_of_orders": [{"order": "the ground state's order (spins opposed in 1/3 of the Fe–Fe pairs at 3.04 Å, 2/3 at 5.26 Å and all at 5.72 Å)", "energy_meV_per_magnetic_atom": -11.4}, {"order": "spins opposed in none of the Fe–Fe pairs at 3.04 Å, none at 5.26 Å and all at 5.72 Å", "energy_meV_per_magnetic_atom": -8.4}, {"order": "spins opposed in 2/3 of the Fe–Fe pairs at 3.04 Å, 1/3 at 5.26 Å and all at 5.72 Å", "energy_meV_per_magnetic_atom": -7.5}, {"order": "spins opposed in none of the Fe–Fe pairs at 3.04 Å, none at 5.26 Å and half at 5.72 Å", "energy_meV_per_magnetic_atom": -4.2}, {"order": "parallel spins", "energy_meV_per_magnetic_atom": 0}]}, "measured": ["Measured on CuFeO2 (delafossite, rhombohedral, R-3m): saturation moment per atom 1.25 μB (powder, in a saturating field, 8 K, pulsed-field magnetization)."], "ground_state": {"method": "r²SCAN+U", "program": "dft", "energy_above_hull_meV_per_atom": 12}, "notes_on_the_results": {"notes": ["By their coarse meshes of k-points, the list's energies can be several meV off.", "Spins are opposed in 1/3 of the Fe–Fe pairs at 3.04 Å.", "This is the lowest state found from ten collinear starts. The list's distances and energies, per Fe, are from rougher runs with fewer k-points, on the structure relaxed from parallel spins. With the two compared states relaxed and with the full k-points, this state lies 12.5 meV per Fe below parallel spins. The list leaves out further states, from −2.7 up.", "In its magnetic order, a distortion strains the crystal by up to 0.2%, which is averaged out in the structure that is given."]}}